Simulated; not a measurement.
{"formula": "NdMn2O5", "space_group": "Pbam", "property": "a calculation that gave no result", "of": {"calculation": "the vibrations' shifts with pressure"}, "method": {"name": "the vibrations' shifts with pressure, for the crystal as relaxed in r²SCAN+U (U = 1.7 eV on Mn)", "program": "our DFT code"}, "notes": ["The remaining notes are on the crystal's structure and ground state.", "Nd is calculated as trivalent, with its 4f electrons held in the core, so their moment and levels are left out. Its PAW file is pslibrary's, regenerated with an added f projector that was set by agreement with VASP.", "In our tests on oxides, the gap in r²SCAN with a U missed measured ones by 0.5 eV on average, and was about as often too wide as too narrow.", "r²SCAN+U can choose the wrong magnetic order, or give one to a crystal that really has none."], "structure": {"cell": {"a": 7.518, "b": 8.65, "c": 5.728}, "sites": [["Nd", "4g", 0.1414, 0.3275, 0], ["Mn", "4e", 0, 0, 0.2577], ["Mn", "4h", 0.0888, 0.6492, 0.5], ["O", "4f", 0, 0.5, 0.2781], ["O", "4g", 0.1566, 0.0515, 0], ["O", "4h", 0.1515, 0.0626, 0.5], ["O", "8i", 0.0977, 0.7943, 0.2494]], "relaxed_in": "r²SCAN+U (U = 1.7 eV on Mn)", "starting_structure": "a measured one from the Crystallography Open Database"}, "ground_state": {"method": "r²SCAN+U", "program": "our DFT code", "energy_above_hull_meV_per_atom": 0, "magnetic_order_without_4f_moments": "antiferromagnetic"}, "notes_on_the_results": {"notes": ["It was stopped before it finished."]}, "run_times": {"this_calculation": ["Our DFT code, r²SCAN+U relaxation in a fixed cell, 6 runs (64 atoms, 60 k-points, spin-polarised): from 1.9 min (2 steps) to 3.9 min (5 steps) on 16 vCPUs (AMD EPYC), summing to 17 min.", "Our DFT code, r²SCAN+U finite-difference Γ-point phonons with their ground state, unfinished (64 atoms, 24 k-points, spin-polarised): 6.7 h on 16 vCPUs (Intel Xeon).", "Together these used 111 vCPU-hours."]}}